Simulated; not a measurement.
{"formula": "CsTlRuCl6", "space_group": "P312", "property": "effective masses", "method": {"name": "r²SCAN+rVV10 without spin–orbit coupling or phonons, as the bare bands' conductivity masses, averaged over each edge's carriers at 300 K", "program": "The DFT code and BoltzTraP2 26.3.1"}, "notes": ["A carrier's mass is the harmonic mean over directions.", "The distance to the next band is the least at one k-point, among the states within 0.1 eV of the edge.", "A density-of-states mass gives the effective density of states at 300 K, and can lie under the conductivity mass where a band isn't parabolic.", "Spin–orbit coupling on its heavy atoms can change the masses markedly."], "caution": "Some of these results are doubtful; see the notes after them.", "values": {"electron_mass_mₑ": 6.7, "electron_masses_by_direction_mₑ": {"in the ab plane": 11, "along c": 3.7}, "electron_density_of_states_mass_mₑ": 4.5, "effective_density_of_conduction_states_at_300_K_per_cm3": 2.4e+20, "conduction_bottom_at": "Γ", "distance_to_the_next_conduction_band_eV": 1.55, "hole_mass_mₑ": 10, "hole_masses_by_direction_mₑ": {"in the ab plane": 7.5, "along c": 35}, "hole_density_of_states_mass_mₑ": 19, "effective_density_of_valence_states_at_300_K_per_cm3": 2.1e+21, "valence_top_at": "L", "distance_to_the_next_valence_band_eV": 0.01}, "structure": {"cell": {"a": 6.702, "c": 7.494}, "sites": [["Cs", "1a", 0, 0, 0], ["Tl", "1d", "1/3", "2/3", 0.5], ["Ru", "1f", "2/3", "1/3", 0.5], ["Cl", "6l", 0.3821, 0.0427, 0.6804]], "relaxed_in": "r²SCAN+rVV10", "starting_structure": "a calculated one from the Alexandria database"}, "ground_state": {"method": "r²SCAN+rVV10", "program": "dft", "energy_above_hull_meV_per_atom": 113, "magnetic_order": "none"}, "notes_on_the_results": {"notes": ["The remaining notes are on the crystal's structure and ground state.", "At its size, the gap in r²SCAN+rVV10 is typically 20 to 40% too narrow, by our tests, and can be under half the real one."], "on_the_method": {"known_error": "We have no test on bands as narrow as its electrons' and holes', whose masses depend strongly on the functional, and whose real carriers often hop as small polarons."}}, "run_times": {"this_property": ["r²SCAN+rVV10 single point with band energies, 2 runs (9 atoms, 81 k-points): 18 s (bands at 23 k-points) and 20 s (bands at 33 k-points) on 4 vCPUs (Intel Xeon).", "r²SCAN+rVV10 single point with band energies, 3 runs (9 atoms, 81 k-points): from 16 s (bands at 188 k-points) to 32 s (bands at 320 k-points) on 16 vCPUs (Intel Xeon), summing to 80 s.", "BoltzTraP2, band interpolation and Boltzmann transport (9 atoms, 3 bands, 204 irreducible k-points): 3 s on 4 vCPUs (AMD EPYC).", "Together these used 24 vCPU-minutes."]}}